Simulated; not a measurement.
{"formula": "TmBi2O4I", "space_group": "P4/mmm", "property": "large polarons", "method": {"name": "r²SCAN, by Fröhlich's model and Feynman's solution of it, from the band masses, the Born charges and the vibrations at Γ", "program": "our DFT code", "known_error": "In our tests on six simple semiconductors and halides, the electrons' coupling lay within 20% of the value that follows from measurements in five (listed by Devreese, arXiv:cond-mat/0004497) and was half of it in CuCl (whose measured phonon we took from memory), and holes, edges of d or f bands and compounds of Pb, Bi or Po weren't tested; none of those tests used our PAW files with 4f in the core."}, "notes": ["Spin–orbit coupling is left out. Where an edge is made of the levels of Bi or I, other than s levels, it can change that carrier's mass severalfold, and the other values change with the mass.", "With 4f held in the core, the band edges are those of the other electrons, and the real crystal may have a 4f level between them.", "Masses are in electron masses, at the polar phonons' energy from each band edge, and α is the Fröhlich coupling. The model leaves out short-range forces, which can trap a carrier whatever its α.", "The remaining notes are on the crystal's structure and ground state.", "Tm is calculated as trivalent, with its 4f electrons held in the core, so their moment and levels are left out. Its PAW file is pslibrary's, regenerated with an added f projector that was set by agreement with VASP.", "Tm's empty 4f level may really lie below the conduction band, and narrow the gap.", "The gap in r²SCAN is typically 20 to 30% too narrow, by our tests."], "structure": {"cell": {"a": 3.879, "c": 9.663}, "sites": [["Tm", "1a", 0, 0, 0], ["Bi", "2h", 0.5, 0.5, 0.2527], ["O", "4i", 0, 0.5, 0.1383], ["I", "1b", 0, 0, 0.5]], "relaxed_in": "r²SCAN", "starting_structure": "a measured one from the Crystallography Open Database"}, "values": {"electron_frohlich_coupling": 1.21, "electron_polaron_binding_meV": 50, "electron_polaron_mass_m_e": 0.29, "hole_frohlich_coupling": 2.91, "hole_polaron_binding_meV": 119, "hole_polaron_mass_m_e": 2.2, "mean_longitudinal_polar_phonon_meV": 42}, "ground_state": {"method": "r²SCAN", "program": "our DFT code", "energy_above_hull_meV_per_atom": 0, "magnetic_order_without_4f_moments": "none"}, "notes_on_the_results": {"notes": ["ε∞ is 5.92 and ε₀ is 24.0, and 1/ε∞ − 1/ε₀, as a mean over directions, is 0.127. The longitudinal polar modes that screen most lie between 10 and 66 meV. One mean stands for them only roughly.", "Electrons, at Γ: the conductivity mass is 0.23, and α uses ⟨√m⟩² = 0.24. Summed over the polar modes, α is 1.21, and with a mean phonon of 41 meV the length √(ħ/2mω) is 19.6 Å. The polaron is bound by 50.4 meV, and its mass is 0.29.", "Holes, at X: the conductivity mass is 0.68, and α uses ⟨√m⟩² = 1.3. Summed over the polar modes, α is 2.91, and with a mean phonon of 39 meV the length √(ħ/2mω) is 8.6 Å. The polaron is bound by 119 meV, and its mass is 2.2. With the band's anisotropy, the coupling adds to the polaron's mass, to first order, as α = 5.03 would in a round band. By direction and band, the masses run from about 0.23 to 110 or more, so one mass stands for them only roughly. The band is no ellipsoid, and by a rough estimate its warping could change the polaron's mass by a tenth to a fifth.", "Each band within 0.12 eV of an edge is calculated out to 0.4 Å⁻¹ from it, and interpolated smoothly between the calculated directions. The conductivity mass is from the carriers' mean squared speed in those bands, by Boltzmann's weights. Their kT is set to two fifths of the phonons' energy, so that a parabolic band's current would be carried at that energy.", "For the coupling and the range of masses, a band is taken as a parabola in each direction, which understates α and the polaron's mass where it flattens further out. Where it doesn't reach the phonons' energy, the parabola is fitted where it comes nearest to that, and is rough. In the coupling, a split-off band counts by its Boltzmann factor at 300 K, or is left out if it's over 0.04 eV away and flat in some direction. A polaron's mass is the conductivity mass times the factor that Feynman's whole solution gives for the ellipsoid that best fits its band."]}, "run_times": {"this_property": ["Our DFT code, r²SCAN DFPT Γ-point phonons, permittivity and Born charges with their ground state (8 atoms, 100 k-points, 400-point k-mesh for the field's response in a reduced basis, 1,176-point k-mesh for the sum of the electric susceptibility): 60 s on 16 vCPUs (AMD EPYC).", "Our DFT code, r²SCAN single point with band energies, 2 runs (8 atoms, 72 k-points): 13 s (bands at 49 k-points) and 14 s (bands at 56 k-points) on 4 vCPUs (Intel Xeon).", "Our DFT code, r²SCAN single point with band energies (8 atoms, 72 k-points, bands at 169 k-points): 33 s on 16 vCPUs (Intel Xeon).", "Together these used 27 vCPU-minutes."]}}